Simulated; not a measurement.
{"formula": "RhVTe4", "space_group": "Cm", "property": "orbital make-up of the electronic states", "method": {"name": "r²SCAN+rVV10, with Löwdin's projections of the states", "program": "our DFT code", "known_error": "In our tests on 61 crystals, our DFT code and VASP agreed within 0.05 eV on a centre and 1 point on a share nine times in ten, but another choice of orbitals often changes a share by 10 to 60% of itself, and typically moves a centre by 0.1 eV, or by 0.3 for an early metal's d and 0.7 for a metal's p."}, "notes": ["Our DFT code projects the states on free atoms' orbitals, made orthogonal by Löwdin's method, and our own script averages over energy, so counts and shares are approximate.", "A shell's centre is the mean energy of the middle 80% of its filled states, over all its element's atoms, and its marks are the means around their 10% and 90% points. Its count includes its share of the bonds, so a formally empty shell has one too.", "Energies are from the Fermi level, and states are counted down to −12 eV, or −17 for V 3d, Te 5s and Te 5p. A shell may have gaps between its marks, so its centre is a mean and needn't be a level. Weight in a distant band can pull a mark far out, and the centre too.", "Densities of states are of both spins, and are converged to about 5%, except beside narrow peaks and in dips. Those at the Fermi level are averaged over about 0.1 eV, so beside a steep edge they take in its tail.", "The rest of the states lies in shells that aren't named, such as most elements' outer s, or in no orbital, as between the atoms. Most metals' empty p shells aren't projected on, so their neighbours' counts and shares take in part of that weight.", "These states are calculated without spin–orbit coupling, which would split Te 5p.", "The remaining notes are on the crystal's structure and ground state.", "r²SCAN+rVV10 can give a metal moments that are too large, or that the real one lacks, and can choose the wrong order."], "values": {"filled_shells": {"Rh 4d": {"electrons_per_atom": 8.3, "centre_eV": -2.93, "lower_mark_eV": -4.9, "upper_mark_eV": -1.2}, "V 3d": {"electrons_per_atom": 3.9, "centre_eV": -1.59, "lower_mark_eV": -4.4, "upper_mark_eV": -0.2}, "Te 5s": {"electrons_per_atom": 1.8, "centre_eV": -11.36, "lower_mark_eV": -12.5, "upper_mark_eV": -7.7}, "Te 5p": {"electrons_per_atom": 4.2, "centre_eV": -3.04, "lower_mark_eV": -5.2, "upper_mark_eV": -0.8}}, "states_at_the_fermi_level_per_eV_per_atom": 0.49, "mean_states_per_eV_per_atom_in_ranges_from_the_fermi_level": {"−1.5 to 0 eV": 0.81, "−0.3 to 0 eV": 0.69, "0 to 0.3 eV": 0.35, "0 to 1.5 eV": 0.5}, "shares_at_the_fermi_level_percent": {"Te 5p": 47, "V 3d": 40, "Rh 4d": 8, "Te 5s": 1, "the rest": 3}, "states_at_the_fermi_level_per_eV_per_atom_of_its_element": {"Rh 4d": 0.25, "V 3d": 1.18, "Te 5s": 0.011, "Te 5p": 0.35}}, "structure": {"cell": {"a": 13.593, "b": 3.828, "c": 6.31, "beta": 113.24}, "sites": [["Rh", "2a", 0, 0, 0], ["V", "2a", 0.4869, 0, 0.587], ["Te", "2a", 0.0987, 0, 0.4618], ["Te", "2a", 0.3919, 0, 0.1073], ["Te", "2a", 0.6377, 0, 0.9906], ["Te", "2a", 0.8488, 0, 0.5773]], "relaxed_in": "r²SCAN+rVV10", "starting_structure": "a calculated one from the Alexandria database"}, "ground_state": {"method": "r²SCAN+rVV10", "program": "our DFT code", "energy_above_hull_meV_per_atom": 69, "magnetic_order": "antiferromagnetic"}, "notes_on_the_results": {"notes": ["Within 1.5 eV of the Fermi level the density of states, per eV and atom and averaged over about 0.1 eV, is highest (1.12) at the lower end of that range. Within 1.5 eV of the Fermi level it is lowest (0.093) at +0.55 eV.", "The remaining notes are on the crystal's structure and ground state.", "Another structure of this formula, one built by analogy with a form of TaRhTe₄, in space group Pmn2_1, lies 11 meV per atom below the crystal."]}, "run_times": {"this_property": ["Our DFT code, r²SCAN+rVV10 single point with density of states (12 atoms, 162 k-points, 1,122-point k-mesh for the density of states, spin-polarised): 2.5 min on 16 vCPUs (AMD EPYC)."]}}